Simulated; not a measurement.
{"film": "amorphous Ga–Zn oxide (Ga:Zn = 2:1)", "defect": "one added H", "method": "Plane-wave PAW DFT in VASP 6.6.1, with the potentials In_d, Ga_d_GW, Zn, O and H, at 450 eV, in a periodic amorphous cell of about 72 metal atoms, made self-consistent at the one k-point (¼, ¼, ¼). Each run begins with a rough one in PBEsol, which in a charged cell gives a BRMIX warning, as it starts from neutral atoms. Every run is a single point at a structure that r²SCAN relaxed in our DFT code, in a cell that a learned potential had quenched. A defect's structure is a minimum from a search about one site. It needn't be the lowest there, nor its charge the stable one. The cell has one defect for about 100 O, and a uniform background cancels any charge. Its O are matched to the perfect film's by the least movement, which also names any vacant site, and a distance from the defect is from the nearest of that site and its H. r²SCAN and LAK are meta-GGAs, and HSE06 is a screened hybrid. A quadrupole coupling, as NMR sees it, is C_Q = eQV_zz/h, where V_zz is the largest principal value in size of the electric field gradient at the nucleus, with the atoms at rest and no spin. η is that tensor's asymmetry, from 0 to 1, and near 1 the sign of C_Q means little. Q is 2.85783 for ²H, −25.58 for ¹⁷O, 772 for ¹¹⁵In, 107 for ⁷¹Ga and 122 for ⁶⁷Zn, in mb (Pyykkö, Mol. Phys. 116, 1328, 2018), the last good to 8%. The cores are frozen, so their polarisation is left out. The atoms described are any H, any hydroxyl's O, the nearest metal to any H on metal and, where electrons are trapped, the nearby metal or pair of metals whose spheres gain most s electrons in r²SCAN. Beside an H, those must also match the metals that hold the electrons in our DFT code. If that leaves no O or no metal, the most changed one is added, which is that within 4 Å whose 1s level the defect moves most, up or down. In, Ga and Zn count as bonded to O within 2.65, 2.35 and 2.5 Å, and to H within 2.45, 2.2 and 2.25, and H to O within 1.3.", "film's_making": "The film is modelled by 8 cubic, periodic and stoichiometric cells of 168 atoms, with no surface and no hydrogen of their own. A learned potential cooled each from a melt, at 10 K/ps from 1,900 to 700 K, at no pressure. r²SCAN relaxed the cells to zero pressure, though a cube keeps a shear stress of about 1 GPa, and aged them: it put a vacancy (neutral, and +2) or a proton at each O, or a hydride beside each metal atom, relaxed, undid that and relaxed again, and kept any form that was over 0.04 eV lower with no O–O or metal–metal bond. A wider search can still find lower ones. A sputtered or ALD film isn't made so, and its structure may differ.", "known_errors": "Against PySCF's r²SCAN with all electrons in 11 small molecules, the gradients at In, Ga and Zn were on average 10 to 12% too small with the usual potentials, and 2 to 4% with semicore ones, which free the next s and p shells. With either they were about 4% too small at O, and 3% too large at H. In four cells of amorphous InGaZnO₄, semicore potentials raised In's by 10%, Ga's by 9% and Zn's by 4%. No value here is corrected for that. In five defects' cells with the usual potentials, a cutoff of 600 eV or four k-points moved an element's in r²SCAN by under 1% on average. No larger cell was tried, and no second code has repeated a film.", "lab_check": "Against seven measured couplings of Zn, Ga and O in crystalline oxides and hydroxides, r²SCAN's median miss was 20%, which misses our bar of 15%, LAK's 20% and HSE06's 18%. r²SCAN's were 20 to 26% too small at three Ga, 43% at the one Zn, and up to 17% too large at three O. With semicore potentials, which we tried afterwards, its median miss was 18%. We found none at In or H, or in a film.", "series": "Quadrupole couplings: added H atoms in amorphous Ga–Zn oxide (Ga:Zn = 2:1)", "cell": {"name": "cell 8, site 148", "atoms_with_no_defect": "Ga48 Zn24 O96", "side_Å": 12.94, "film's_density_g/cm³": 5.08}, "charge": "−1", "hydrogen_is": "a hydroxyl", "atoms_within_4_Å_of_the_defect_or_described_below,_by_their_numbers_in_this_cell,_xyz_in_Å": "H 168: 0.00 0.00 0.00; O 81: 0.04 -0.59 -0.77; O 140: 0.17 2.01 0.87; Ga 5: 0.42 -2.40 -0.22; Zn 49: 0.60 0.79 -2.28; Ga 37: 0.72 1.11 2.41; O 132: 0.91 -2.15 1.54; Zn 57: -1.54 -1.47 -1.85; O 148: -1.23 1.85 -1.80; Ga 32: -1.29 2.55 -0.09; O 128: 2.33 0.49 1.73; O 112: 2.18 1.43 -1.40; O 80: -0.48 -0.03 3.14; O 75: -1.50 -2.86 -0.43; Zn 62: 1.77 2.80 -0.09; O 155: 3.02 -1.31 -0.46; O 164: -2.93 1.73 0.23; Zn 56: 2.77 -1.40 1.48; O 139: -0.30 -1.33 -3.36; Ga 36: 3.62 0.26 -1.16; O 124: -3.09 -0.51 -2.16; Ga 40: -3.38 1.24 -1.53; Zn 71: -2.42 -2.88 1.28; Ga 20: 1.39 -4.43 -1.02", "about_this_form": ["A wider search in r²SCAN has since found a lower form at this site and charge.", "Its H is bonded as at charge +1, and metals nearby trap the two further electrons. Except in Ga-rich films with no In, such forms nearly always lie over their site's form at +1 in HSE06, even with the Fermi level at the conduction edge.", "The film doesn't go back once this defect is undone, so its changes include a lasting rearrangement."], "nuclei": [{"nucleus": "²H of atom 168", "is": "a hydroxyl's H", "neighbours_(and_how_many_O_each_metal_has)": "nearest O at 0.971 and 2.19 Å; its O has Ga at 1.94 Å (3 O), Zn at 2.10 Å (4 O), Zn at 2.12 Å (4 O)", "C_Q_MHz": {"r²SCAN": 0.285, "LAK": 0.285, "HSE06": 0.286}, "η": {"r²SCAN": 0.06, "LAK": 0.06, "HSE06": 0.06}}, {"nucleus": "¹⁷O of atom 81", "is": "a hydroxyl's O", "neighbours_(and_how_many_O_each_metal_has)": "Ga at 1.94 Å (3 O), Zn at 2.10 Å (4 O), Zn at 2.12 Å (4 O); H at 0.971 Å", "from_the_defect_Å": 0.97, "in_the_perfect_film": "Ga at 1.80 Å (4 O), Zn at 1.91 Å (4 O), Zn at 1.93 Å (4 O)", "moved_from_there_Å": 0.29, "in_the_perfect_film_in_r²SCAN": {"C_Q_MHz": -3.84, "η": 0.95}, "C_Q_MHz": {"r²SCAN": -6.56, "LAK": -6.76, "HSE06": -6.62}, "η": {"r²SCAN": 0.72, "LAK": 0.65, "HSE06": 0.74}}, {"nucleus": "⁷¹Ga of atom 5", "is": "a metal with a share of the trapped electrons", "neighbours": "O at 1.85, 1.94 and 1.99 Å; nearest metal Ga at 2.38 Å", "from_the_defect_Å": 2.45, "in_the_perfect_film": "O at 1.80, 1.83, 1.90 and 1.99 Å; nearest metal Zn at 2.68 Å", "moved_from_there_Å": 0.35, "s_electrons_gained_in_r²SCAN": 0.14, "in_the_perfect_film_in_r²SCAN": {"C_Q_MHz": 24.0, "η": 0.79}, "C_Q_MHz": {"r²SCAN": -29.1, "LAK": -30.6, "HSE06": -30.4}, "η": {"r²SCAN": 0.91, "LAK": 0.87, "HSE06": 0.89}}, {"nucleus": "⁷¹Ga of atom 20", "is": "a metal with a share of the trapped electrons", "neighbours": "O at 1.85, 1.85 and 1.89 Å; nearest metal Ga at 2.38 Å", "from_the_defect_Å": 4.75, "in_the_perfect_film": "O at 1.82, 1.82, 1.85 and 1.88 Å; nearest metal Zn at 2.98 Å", "moved_from_there_Å": 0.68, "s_electrons_gained_in_r²SCAN": 0.09, "in_the_perfect_film_in_r²SCAN": {"C_Q_MHz": -18.7, "η": 0.51}, "C_Q_MHz": {"r²SCAN": 16.0, "LAK": 16.8, "HSE06": 17.0}, "η": {"r²SCAN": 0.65, "LAK": 0.62, "HSE06": 0.64}}], "other_atoms_within_4_Å": {"columns": "the atom (and its neighbours), its distance from the defect in Å, C_Q in MHz in the perfect film in r²SCAN, the same here in r²SCAN, LAK and HSE06, and η here in r²SCAN", "rows": ["O 140 (Ga2Zn) 2.19 5.99 5.15 4.83 5.32 0.81", "Zn 49 (4 O) 2.49 31.6 -31.6 -31.8 -32.7 0.98", "Ga 37 (4 O) 2.75 14.9 17.3 17.2 17.8 0.77", "O 132 (Ga2Zn) 2.80 -5.65 4.68 4.38 4.85 0.80", "Zn 57 (4 O) 2.82 -26.7 32.7 33.4 33.2 0.23", "O 148 (Ga3Zn, was Ga2Zn) 2.86 -4.60 -4.00 -3.77 -4.15 0.32", "Ga 32 (4 O) 2.86 -14.5 13.2 13.2 13.7 0.72", "O 128 (Ga2Zn) 2.94 4.99 4.83 4.54 5.00 0.75", "O 112 (GaZn2) 2.96 4.93 5.49 5.20 5.61 0.16", "O 80 (Ga2Zn) 3.18 5.00 5.13 4.77 5.30 0.93", "O 75 (GaZn3) 3.26 -1.41 -2.06 -1.91 -2.11 0.95", "Zn 62 (4 O) 3.31 10.9 13.6 13.8 13.8 0.54", "O 155 (GaZn2) 3.33 -3.34 4.39 4.10 4.53 0.75", "O 164 (Ga3) 3.41 5.25 5.21 4.80 5.42 0.10", "Zn 56 (4 O) 3.43 20.2 -18.1 -18.2 -19.0 0.14", "O 139 (Ga2Zn, was Ga3) 3.63 5.30 3.33 3.03 3.48 0.33", "Ga 36 (4 O) 3.81 -13.5 -17.3 -17.3 -18.1 0.71", "O 124 (Ga2Zn) 3.81 4.55 4.76 4.44 4.93 0.21", "Ga 40 (5 O, was 4 O) 3.91 13.7 12.1 12.2 12.2 0.32", "Zn 71 (4 O) 3.98 -19.7 -15.1 -15.4 -15.7 0.97"]}, "run_times": ["r²SCAN ground state, with core levels and field gradients, in VASP, 2 runs (168 to 169 atoms): 736 to 740 s each on 16 vCPUs (AMD EPYC).", "LAK ground state, with core levels and field gradients, in VASP (169 atoms): 588 s on 16 vCPUs (Intel Xeon).", "HSE06 ground state, with core levels and field gradients, in VASP (169 atoms): 3,566 s on 16 vCPUs (AMD EPYC)."]}